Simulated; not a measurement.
{"formula": "Ca3B2N4", "space_group": "C2/m", "property": "spin–orbit splittings at the band edges", "method": {"name": "r²SCAN with spin–orbit coupling", "program": "dft", "known_error": "In our tests on 11 semiconductors with no atom heavier than tellurium, r²SCAN's split-off energies were typically 5% under the measured ones (in Carrier and Wei, arXiv:cond-mat/0403409), while its gaps are usually too narrow, and its spin splittings have had only one test against measurement (Sakano et al., arXiv:1205.3005)."}, "notes": ["The bands, and so the gap, were made self-consistent with spin–orbit coupling, with no atom moved.", "The crystal has an inversion, which with time reversal keeps every level twofold, so no band's spins are split.", "Coordinates of k are in the reciprocal axes of the conventional cell.", "The remaining notes are on the crystal's structure and ground state.", "The gap in r²SCAN is typically 20 to 30% too narrow, by our tests."], "caution": "The crystal's structure or ground state is in some doubt; see the notes after the results.", "values": {"r²SCAN_gap_without_the_coupling_eV": 3.1, "r²SCAN_gap_with_the_coupling_eV": 3.1, "valence_top_at": "zone-boundary point k = (1, 0, −0.5)", "conduction_bottom_at": "zone-boundary point k = (0.5, 0.5, 0)", "valence_spin_splitting_meV": 0, "valence_spin_splitting_coefficient_α_eV_Å": 0, "conduction_spin_splitting_meV": 0, "conduction_spin_splitting_coefficient_α_eV_Å": 0}, "structure": {"cell": {"a": 11.2, "b": 3.624, "c": 8.058, "beta": 130.3}, "sites": [["Ca", "2a", 0, 0, 0], ["Ca", "4i", 0.3951, 0, 0.5615], ["B", "4i", 0.1906, 0, 0.7713], ["N", "4i", 0.0674, 0, 0.761], ["N", "4i", 0.2961, 0, 0.74]], "relaxed_in": "r²SCAN", "starting_structure": "a calculated one from the Alexandria database"}, "ground_state": {"method": "r²SCAN", "program": "dft", "energy_above_hull_meV_per_atom": 90, "magnetic_order": "none"}, "notes_on_the_results": {"notes": ["Without the coupling, neither edge is a threefold level that lies clear of the other bands, so no split-off energy is given.", "The remaining notes are on the crystal's structure and ground state.", "The crystal lies 90 meV per atom above another structure of this formula, one from the Materials Project in space group Cmce."]}, "run_times": {"this_property": ["r²SCAN+SOC single point with band energies (9 atoms, 81 k-points, with a search for the band edges over many further k-points): 9 s on 16 vCPUs (AMD EPYC)."]}}